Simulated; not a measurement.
{"formula": "CaZnOS", "space_group": "P6_3mc", "property": "point defect", "of": {"defect": "O vacancy"}, "method": {"name": "HSE06 supercell at one k-point, with the atoms held where r²SCAN left them after a search in PBEsol, and corrected for its size", "program": "VASP 6.6.1, with our DFT code for the band gap and the permittivities, and pydefect 0.10.1 for the correction", "known_error": "Seven anion vacancies' levels were 0.5 eV from measured ones on average."}, "notes": ["Charges from +2 to 0 were calculated, in a supercell of 56 atoms whose images lie 9.9 Å apart. There, at one mean-value k-point, away from Γ, VASP relaxed six defect structures with PBEsol, and then, with r²SCAN, the best at each charge that the defect held. A relaxation stops, often at its first step in the second functional, once it is predicted to gain under 4 meV more in the first or 8 meV in the second, and that gain is counted. One that runs out of steps may have up to 50 meV left. The size correction (after Kumagai and Oba) uses a static permittivity of 10.3.", "The remaining notes are on the crystal's structure and ground state.", "The gap in r²SCAN is typically 20 to 30% too narrow, by our tests."], "caution": "Some of these results are doubtful; see the notes after them.", "structure": {"cell": {"a": 3.75, "c": 11.333}, "sites": [["Ca", "2b", "1/3", "2/3", 0], ["Zn", "2a", 0, 0, 0.229], ["O", "2a", 0, 0, 0.0616], ["S", "2b", "1/3", "2/3", 0.3107]], "relaxed_in": "r²SCAN", "starting_structure": "a calculated one from the Materials Project"}, "values": {"host_band_gap_eV": 4.04, "stable_charges": [2, 1, 0], "further_charges_may_be_stable": true, "transition_levels": [{"charges": "+2/+1", "above_valence_band_eV": 1.49, "below_conduction_band_eV": 2.55}, {"charges": "+1/0", "above_valence_band_eV": 1.84, "below_conduction_band_eV": 2.2}]}, "ground_state": {"method": "r²SCAN", "program": "our DFT code", "energy_above_hull_meV_per_atom": 5, "magnetic_order": "none"}, "notes_on_the_results": {"notes": ["VASP then ran HSE06 on three of the defect's structures and on the perfect cell, with the atoms held. Those are the states that were stable in r²SCAN or might become so, and the hybrid hasn't tested any other charge. The valence-band top is the perfect cell's highest level, moved by r²SCAN's step from its k-point to the true top, and the gap of 4.0 eV is HSE06's by our DFT code.", "As the Fermi level rises through the gap, the defect's charge goes from +2 to +1, then 0. (+2/+1) lies 1.49 eV above the valence-band top and 2.55 eV below the conduction-band bottom. (+1/0) lies 1.84 eV above the valence-band top and 2.20 eV below the conduction-band bottom. No negative state was found to be stable in the gap.", "Counting from the valence-band top, the study from r²SCAN's energies, in the same gap, has (+2/+1) at 1.40 eV; (+1/0) at 1.78 eV.", "At a charge of +2, its nearest Zn (at first 1.90 Å away) moves about 0.6 Å outwards, and its 3 nearest Ca (at first 2.28 Å away) move about 0.3 Å outwards. At a charge of +1, with one unpaired electron and 40% of the atoms' spin on one Zn, its nearest Zn (at first 1.90 Å away) moves about 0.05 Å inwards, and its 3 nearest Ca (at first 2.28 Å away) move about 0.15 Å outwards. At a charge of 0, its nearest Zn (at first 1.90 Å away) moves about 0.5 Å inwards, and its 3 nearest Ca (at first 2.28 Å away) move about 0.1 Å outwards.", "No run was made at a negative charge, since the search stops where PBEsol shows no level of the defect's own for more electrons, so such a state isn't ruled out.", "HSE06 often makes so wide a gap too narrow, by a few tenths of an eV or, in the widest, by over 2 eV, so levels may lie further from one edge or both than is given, and one just inside the true gap may be missed."]}, "run_times": {"this_property": ["Our DFT code, r²SCAN single point (8 atoms, 72 k-points): 8 s on 4 vCPUs (Intel Xeon Platinum 8223CL).", "Our DFT code, HSE06 single point (8 atoms, 50 k-points): 16 s on 16 vCPUs (Intel Xeon).", "Our DFT code, r²SCAN single point with band energies (8 atoms, 192 k-points, bands at 4 k-points): 11 s on 4 vCPUs (Intel Xeon).", "Our DFT code, r²SCAN DFPT Γ-point phonons, permittivity and Born charges with their ground state (8 atoms, 72 k-points, further k-points of its own for the field's response): 42 s on 4 vCPUs (AMD EPYC).", "pydefect, finite-size charge corrections, 8 runs: 2 s each on 4 vCPUs (Intel Xeon), summing to 16 s.", "Its runs, timed or not, include those on the perfect crystal, and the semilocal search for the defect's structures."]}}